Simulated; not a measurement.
{"formula": "SrY2PtO5", "space_group": "P4/mbm", "property": "electric field gradients and quadrupole couplings", "method": {"name": "r²SCAN", "program": "dft", "known_error": "In our tests on 74 crystals, 83 quadrupole couplings of various elements lay typically 10% from the measured ones, and within 25% four times in five, though small ones can be far off."}, "notes": ["The gradients are for atoms at rest. Vzz is the tensor's principal value of largest size. A coupling is the size of eQVzz/h, for the isotope's tabulated quadrupole moment Q (Stone, IAEA, INDC(NDS)-0833, 2021). A site's number counts its element's sites in the structure's order.", "Spin–orbit coupling is left out, which can move the gradients at and beside Pt. In our tests it moved some heavy elements' by next to nothing, and Bi's in Bi₂Se₃ by over half.", "The remaining notes are on the crystal's structure and ground state.", "In our tests on compounds of Rh, Ir, Pd, Pt or Au with oxygen or a halogen, the gap in r²SCAN was typically 30 to 50% narrower than HSE06's, which may itself be too wide.", "With spin–orbit coupling a gap in r²SCAN is usually too narrow, so it needn't be nearer the real one than the gap without."], "structure": {"cell": {"a": 6.474, "c": 5.832}, "sites": [["Sr", "2a", 0, 0, 0], ["Y", "4h", 0.1736, 0.6736, 0.5], ["Pt", "2d", 0, 0.5, 0], ["O", "2b", 0, 0, 0.5], ["O", "8k", 0.357, 0.857, 0.2576]], "relaxed_in": "r²SCAN", "starting_structure": "a calculated one from the Alexandria database"}, "values": {"sites": {"Sr": {"Vzz_1e21_V_per_m2": -2.26, "asymmetry": 0.0, "isotope": "87Sr", "quadrupole_coupling_size_MHz": 16.6, "highest_NQR_line_MHz": 2.77}, "Y": {"Vzz_1e21_V_per_m2": 4.63, "asymmetry": 0.22}, "Pt": {"Vzz_1e21_V_per_m2": null}, "O1": {"Vzz_1e21_V_per_m2": -0.37, "asymmetry": 0.0, "Vzz_axis": "along c", "isotope": "17O", "quadrupole_coupling_size_MHz": 0.227, "highest_NQR_line_MHz": 0.068}, "O2": {"Vzz_1e21_V_per_m2": 7.95, "asymmetry": 0.1, "Vzz_axis": "towards a neighbouring Pt", "isotope": "17O", "quadrupole_coupling_size_MHz": 4.92, "highest_NQR_line_MHz": 1.47}}}, "ground_state": {"method": "r²SCAN", "program": "dft", "energy_above_hull_meV_per_atom": 52, "magnetic_order": "none"}, "notes_on_the_results": {"notes": ["In 10²¹ V/m², Vzz comes out as +17.3 (asymmetry 0.54) at Pt. That isn't given as a value, since it's what is left of large parts that cancel, on which our codes have disagreed.", "By Löwdin's projections, O1's p orbital along the axis of Vzz holds 1.70 electrons, and the two across it 1.67 each on average; O2's p orbital along the axis of Vzz holds 1.53 electrons, and the two across it 1.73 each on average. These counts move charge from anions to cations, so they compare only between sites with like neighbours, and to about 0.03 electron. In our tests an imbalance of under 0.2 electron followed the gradient poorly."]}, "run_times": {"this_property": ["r²SCAN single point with electric field gradients (18 atoms, 144 k-points): 12 s on 4 vCPUs (AMD EPYC).", "r²SCAN single point (18 atoms, 144 k-points): 17 s on 4 vCPUs (AMD EPYC).", "Together these used 1.9 vCPU-minutes."]}}